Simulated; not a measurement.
{"series": "H beside C on the Si site of 4H-SiC in a stack of nitrided SiO₂ on the polar faces of 4H-SiC, by its depth at interface 1, the Si face, (0001), of 4H-SiC under nitrided SiO₂", "what_changes": "its depth, and with it the local bonds and strain, which differ from site to site", "about": "These values are gathered from the members' own records, and the series may have further members that aren't given here. A pair of members is compared in the methods that have both. The methods disagree on it if two put it in opposite orders, each by more than any stated margin, and it's otherwise too close to tell if one is within that margin. Signs are counted likewise. A percentage is null where the mean size is within the margin. Agreement between methods doesn't show that they're right.", "quantities": [{"quantity": "the binding energy against the free atoms or radicals, in eV, with the Fermi level at mid-gap in 4H-SiC", "methods_and_checks": ["Plane-wave PAW DFT, with waves that fade out about a cutoff of 510 eV and end at 561, the one k-point (¼, ¼, ¼) and 0.01 eV of Gaussian smearing. The meta-GGA r²SCAN and the screened hybrid HSE06 each relaxed all the atoms, at a fixed lattice. The learned potential PET-MAD proposed the forms. Each defect is in its lowest held charge, and a group such as OH is whole unless a note says otherwise. A layer's band edges are calculated apart, in the same functional on a k-mesh, and lined up by the potential at its inner atoms. They are the bulk material's, and lack a thin layer's confinement, though a monolayer's are those of the lone sheet. A crystal's have r²SCAN's shift from spin–orbit coupling, which nothing else has, and a glass's lie in the tails of its bands. Against 10 measured activation energies of H₂'s reaction with dangling bonds and of the H's loss, with zero-point terms, HSE06 was 0.35 eV off on average (16% of their size). That missed our marks, but beat predicting no change between like cases. The others' mean misses were: HISS 0.36 eV (17%), r²SCAN 0.39 eV (18%). At the Si and Ge of a channel, its barriers counted from H₂ in the gas were on average 0.33 eV too low (21%), and its energies to free an H atom 0.48 eV too high (18%). Some of the measured barriers count from H₂ dissolved in the oxide, which could move that first error by 0.1 eV (6%) either way. Those are all in Si, SiGe, SiC or SiO₂, and no other material's, passivant's or step's energy was checked. r²SCAN's anharmonic X–H stretches were on average 2.6% from 12 measured ones, some of them on free surfaces. That failed our check, as it did no better between like cases than predicting no change. Against 10 measured levels of dangling bonds at Si and SiC under SiO₂, HSE06 was 0.58 eV off on average (28% of the gap). That failed our check, as it did no better between like cases than predicting no change. On Si its +1/0 levels were on average 0.31 eV too low (28%), and its 0/−1 levels 0.13 eV too high (12%). On SiC those of a C adatom over a second-layer C, which may not be the measured centre, were 2.01 eV too high (62%). On the hollow site, which was tried afterwards, its +1/0 level was 0.43 eV too low (13%), and its 0/−1 level 0.92 eV too high (28%). Against 46 measured levels of main-group defects in bulk crystals, placed in the middle of such stacks' channels, HSE06 gave a value for 43, and was 0.13 eV off on average (7% of the gap). That missed our marks, but beat predicting no change between like cases. Against 24 measured levels of transition metals placed likewise, HSE06 was 0.18 eV off on average (13% of the gap). That passed our check. Against 9 measured levels in insulators, which are less surely assigned, HSE06 gave a value for 7, and was 0.54 eV off on average (8% of the insulator's calculated gap), mostly too low. That missed our marks, but beat predicting no change between like cases. Against 36 measured valence offsets at insulators, HSE06 was 0.73 eV off on average (36% of their size), mostly too low. That missed our marks, but beat predicting no change between like cases. HSE06's isotropic hyperfine couplings were a median of 22% from 9 measured ones. That missed our marks, but beat predicting no change between like cases."], "members": [{"member": "at a depth of 0.7 Å (Si172, which was bonded to three C and one N)", "note": "In HSE06's charge +3, +2, +1 and 0 the passivant isn't bonded to C284, as it is in the rest. A level between the two sorts moves the passivant, which may have a barrier.", "HSE06": 2.9, "HISS": 3.0, "r²SCAN": 3.11}, {"member": "at a depth of 3.2 Å (Si136, which was bonded to four C)", "note": "At mid-gap HSE06 has the charge 0 when bare, and +1 with the passivant. In HSE06's charge +1 and 0 the passivant isn't bonded to C284, as it is in the rest. A level between the two sorts moves the passivant, which may have a barrier.", "HSE06": 2.77, "HISS": 2.89, "r²SCAN": 2.92}, {"member": "at a depth of 5.8 Å (Si107, which was bonded to four C)", "HSE06": 2.05, "HISS": 2.21, "r²SCAN": 2.19}], "agreement": {"margin": 0.05, "all methods": {"on_each_member's_sign": {"agree": 3, "disagree": 0}, "on_each_pair's_order": {"agree": 3, "disagree": 0}}, "HISS against HSE06": {"on_each_member's_sign": {"agree": 3, "disagree": 0}, "on_each_pair's_order": {"agree": 3, "disagree": 0}, "mean_difference": 0.127, "mean_absolute_difference_as_percent_of_the_mean_size": 4.9, "mean_absolute_difference_in_changes_between_members_as_percent_of_their_mean_size": 7.1}, "r²SCAN against HSE06": {"on_each_member's_sign": {"agree": 3, "disagree": 0}, "on_each_pair's_order": {"agree": 3, "disagree": 0}, "mean_difference": 0.167, "mean_absolute_difference_as_percent_of_the_mean_size": 6.5, "mean_absolute_difference_in_changes_between_members_as_percent_of_their_mean_size": 8.2}}}, {"quantity": "the energy that passivation takes up, in eV, with atoms exchanged with their elements and the Fermi level at mid-gap in 4H-SiC", "methods_and_checks": ["Plane-wave PAW DFT, with waves that fade out about a cutoff of 510 eV and end at 561, the one k-point (¼, ¼, ¼) and 0.01 eV of Gaussian smearing. The meta-GGA r²SCAN and the screened hybrid HSE06 each relaxed all the atoms, at a fixed lattice. The learned potential PET-MAD proposed the forms. Each defect is in its lowest held charge, and a group such as OH is whole unless a note says otherwise. A layer's band edges are calculated apart, in the same functional on a k-mesh, and lined up by the potential at its inner atoms. They are the bulk material's, and lack a thin layer's confinement, though a monolayer's are those of the lone sheet. A crystal's have r²SCAN's shift from spin–orbit coupling, which nothing else has, and a glass's lie in the tails of its bands. Against 10 measured activation energies of H₂'s reaction with dangling bonds and of the H's loss, with zero-point terms, HSE06 was 0.35 eV off on average (16% of their size). That missed our marks, but beat predicting no change between like cases. The others' mean misses were: HISS 0.36 eV (17%), r²SCAN 0.39 eV (18%). At the Si and Ge of a channel, its barriers counted from H₂ in the gas were on average 0.33 eV too low (21%), and its energies to free an H atom 0.48 eV too high (18%). Some of the measured barriers count from H₂ dissolved in the oxide, which could move that first error by 0.1 eV (6%) either way. Those are all in Si, SiGe, SiC or SiO₂, and no other material's, passivant's or step's energy was checked. r²SCAN's anharmonic X–H stretches were on average 2.6% from 12 measured ones, some of them on free surfaces. That failed our check, as it did no better between like cases than predicting no change. Against 10 measured levels of dangling bonds at Si and SiC under SiO₂, HSE06 was 0.58 eV off on average (28% of the gap). That failed our check, as it did no better between like cases than predicting no change. On Si its +1/0 levels were on average 0.31 eV too low (28%), and its 0/−1 levels 0.13 eV too high (12%). On SiC those of a C adatom over a second-layer C, which may not be the measured centre, were 2.01 eV too high (62%). On the hollow site, which was tried afterwards, its +1/0 level was 0.43 eV too low (13%), and its 0/−1 level 0.92 eV too high (28%). Against 46 measured levels of main-group defects in bulk crystals, placed in the middle of such stacks' channels, HSE06 gave a value for 43, and was 0.13 eV off on average (7% of the gap). That missed our marks, but beat predicting no change between like cases. Against 24 measured levels of transition metals placed likewise, HSE06 was 0.18 eV off on average (13% of the gap). That passed our check. Against 9 measured levels in insulators, which are less surely assigned, HSE06 gave a value for 7, and was 0.54 eV off on average (8% of the insulator's calculated gap), mostly too low. That missed our marks, but beat predicting no change between like cases. Against 36 measured valence offsets at insulators, HSE06 was 0.73 eV off on average (36% of their size), mostly too low. That missed our marks, but beat predicting no change between like cases. HSE06's isotropic hyperfine couplings were a median of 22% from 9 measured ones. That missed our marks, but beat predicting no change between like cases."], "members": [{"member": "at a depth of 0.7 Å (Si172, which was bonded to three C and one N)", "note": "In HSE06's charge +3, +2, +1 and 0 the passivant isn't bonded to C284, as it is in the rest. A level between the two sorts moves the passivant, which may have a barrier.", "HSE06": -0.64, "HISS": -0.74, "r²SCAN": -0.78}, {"member": "at a depth of 3.2 Å (Si136, which was bonded to four C)", "note": "At mid-gap HSE06 has the charge 0 when bare, and +1 with the passivant. In HSE06's charge +1 and 0 the passivant isn't bonded to C284, as it is in the rest. A level between the two sorts moves the passivant, which may have a barrier.", "HSE06": -0.5, "HISS": -0.63, "r²SCAN": -0.58}, {"member": "at a depth of 5.8 Å (Si107, which was bonded to four C)", "HSE06": 0.21, "HISS": 0.05, "r²SCAN": 0.15}], "agreement": {"margin": 0.05, "all methods": {"on_each_member's_sign": {"agree": 2, "disagree": 0, "too_close_to_tell": 1}, "on_each_pair's_order": {"agree": 3, "disagree": 0}}, "HISS against HSE06": {"on_each_member's_sign": {"agree": 2, "disagree": 0, "too_close_to_tell": 1}, "on_each_pair's_order": {"agree": 3, "disagree": 0}, "mean_difference": -0.13, "mean_absolute_difference_as_percent_of_the_mean_size": 28.9, "mean_absolute_difference_in_changes_between_members_as_percent_of_their_mean_size": 7.1}, "r²SCAN against HSE06": {"on_each_member's_sign": {"agree": 3, "disagree": 0}, "on_each_pair's_order": {"agree": 3, "disagree": 0}, "mean_difference": -0.0933, "mean_absolute_difference_as_percent_of_the_mean_size": 20.7, "mean_absolute_difference_in_changes_between_members_as_percent_of_their_mean_size": 9.4}}}, {"quantity": "the level +1/0 with the passivant, in eV over the valence edge of 4H-SiC", "methods_and_checks": ["Plane-wave PAW DFT, with waves that fade out about a cutoff of 510 eV and end at 561, the one k-point (¼, ¼, ¼) and 0.01 eV of Gaussian smearing. The meta-GGA r²SCAN and the screened hybrid HSE06 each relaxed all the atoms, at a fixed lattice. The learned potential PET-MAD proposed the forms. Each defect is in its lowest held charge, and a group such as OH is whole unless a note says otherwise. A layer's band edges are calculated apart, in the same functional on a k-mesh, and lined up by the potential at its inner atoms. They are the bulk material's, and lack a thin layer's confinement, though a monolayer's are those of the lone sheet. A crystal's have r²SCAN's shift from spin–orbit coupling, which nothing else has, and a glass's lie in the tails of its bands. Against 10 measured activation energies of H₂'s reaction with dangling bonds and of the H's loss, with zero-point terms, HSE06 was 0.35 eV off on average (16% of their size). That missed our marks, but beat predicting no change between like cases. The others' mean misses were: HISS 0.36 eV (17%), r²SCAN 0.39 eV (18%). At the Si and Ge of a channel, its barriers counted from H₂ in the gas were on average 0.33 eV too low (21%), and its energies to free an H atom 0.48 eV too high (18%). Some of the measured barriers count from H₂ dissolved in the oxide, which could move that first error by 0.1 eV (6%) either way. Those are all in Si, SiGe, SiC or SiO₂, and no other material's, passivant's or step's energy was checked. r²SCAN's anharmonic X–H stretches were on average 2.6% from 12 measured ones, some of them on free surfaces. That failed our check, as it did no better between like cases than predicting no change. Against 10 measured levels of dangling bonds at Si and SiC under SiO₂, HSE06 was 0.58 eV off on average (28% of the gap). That failed our check, as it did no better between like cases than predicting no change. On Si its +1/0 levels were on average 0.31 eV too low (28%), and its 0/−1 levels 0.13 eV too high (12%). On SiC those of a C adatom over a second-layer C, which may not be the measured centre, were 2.01 eV too high (62%). On the hollow site, which was tried afterwards, its +1/0 level was 0.43 eV too low (13%), and its 0/−1 level 0.92 eV too high (28%). Against 46 measured levels of main-group defects in bulk crystals, placed in the middle of such stacks' channels, HSE06 gave a value for 43, and was 0.13 eV off on average (7% of the gap). That missed our marks, but beat predicting no change between like cases. Against 24 measured levels of transition metals placed likewise, HSE06 was 0.18 eV off on average (13% of the gap). That passed our check. Against 9 measured levels in insulators, which are less surely assigned, HSE06 gave a value for 7, and was 0.54 eV off on average (8% of the insulator's calculated gap), mostly too low. That missed our marks, but beat predicting no change between like cases. Against 36 measured valence offsets at insulators, HSE06 was 0.73 eV off on average (36% of their size), mostly too low. That missed our marks, but beat predicting no change between like cases. HSE06's isotropic hyperfine couplings were a median of 22% from 9 measured ones. That missed our marks, but beat predicting no change between like cases."], "members": [{"member": "at a depth of 0.7 Å (Si172, which was bonded to three C and one N)", "note": "In HSE06's charge +3, +2, +1 and 0 the passivant isn't bonded to C284, as it is in the rest. A level between the two sorts moves the passivant, which may have a barrier.", "HSE06": 1.5, "HISS": 1.73, "TASK": 1.2, "r²SCAN": 1.1}, {"member": "at a depth of 3.2 Å (Si136, which was bonded to four C)", "note": "In HSE06's charge +1 and 0 the passivant isn't bonded to C284, as it is in the rest. A level between the two sorts moves the passivant, which may have a barrier.", "HSE06": 1.59, "HISS": 1.8, "TASK": 1.3, "r²SCAN": 1.18}, {"member": "at a depth of 5.8 Å (Si107, which was bonded to four C)", "HSE06": 1.46, "HISS": 1.67, "TASK": 1.21, "r²SCAN": 1.08}], "agreement": {"margin": 0.05, "HISS against HSE06": {"on_each_member's_sign": {"agree": 3, "disagree": 0}, "on_each_pair's_order": {"agree": 2, "disagree": 0, "too_close_to_tell": 1}, "mean_difference": 0.217, "mean_absolute_difference_as_percent_of_the_mean_size": 14.3, "mean_absolute_difference_in_changes_between_members_as_percent_of_their_mean_size": 15.4}, "TASK against HSE06": {"on_each_member's_sign": {"agree": 3, "disagree": 0}, "on_each_pair's_order": {"agree": 2, "disagree": 0, "too_close_to_tell": 1}, "mean_difference": -0.28, "mean_absolute_difference_as_percent_of_the_mean_size": 18.5, "mean_absolute_difference_in_changes_between_members_as_percent_of_their_mean_size": 38.5}, "r²SCAN against HSE06": {"on_each_member's_sign": {"agree": 3, "disagree": 0}, "on_each_pair's_order": {"agree": 2, "disagree": 0, "too_close_to_tell": 1}, "mean_difference": -0.397, "mean_absolute_difference_as_percent_of_the_mean_size": 26.2, "mean_absolute_difference_in_changes_between_members_as_percent_of_their_mean_size": 23.1}}}, {"quantity": "the level 0/−1 with the passivant, in eV over the valence edge of 4H-SiC", "methods_and_checks": ["Plane-wave PAW DFT, with waves that fade out about a cutoff of 510 eV and end at 561, the one k-point (¼, ¼, ¼) and 0.01 eV of Gaussian smearing. The meta-GGA r²SCAN and the screened hybrid HSE06 each relaxed all the atoms, at a fixed lattice. The learned potential PET-MAD proposed the forms. Each defect is in its lowest held charge, and a group such as OH is whole unless a note says otherwise. A layer's band edges are calculated apart, in the same functional on a k-mesh, and lined up by the potential at its inner atoms. They are the bulk material's, and lack a thin layer's confinement, though a monolayer's are those of the lone sheet. A crystal's have r²SCAN's shift from spin–orbit coupling, which nothing else has, and a glass's lie in the tails of its bands. Against 10 measured activation energies of H₂'s reaction with dangling bonds and of the H's loss, with zero-point terms, HSE06 was 0.35 eV off on average (16% of their size). That missed our marks, but beat predicting no change between like cases. The others' mean misses were: HISS 0.36 eV (17%), r²SCAN 0.39 eV (18%). At the Si and Ge of a channel, its barriers counted from H₂ in the gas were on average 0.33 eV too low (21%), and its energies to free an H atom 0.48 eV too high (18%). Some of the measured barriers count from H₂ dissolved in the oxide, which could move that first error by 0.1 eV (6%) either way. Those are all in Si, SiGe, SiC or SiO₂, and no other material's, passivant's or step's energy was checked. r²SCAN's anharmonic X–H stretches were on average 2.6% from 12 measured ones, some of them on free surfaces. That failed our check, as it did no better between like cases than predicting no change. Against 10 measured levels of dangling bonds at Si and SiC under SiO₂, HSE06 was 0.58 eV off on average (28% of the gap). That failed our check, as it did no better between like cases than predicting no change. On Si its +1/0 levels were on average 0.31 eV too low (28%), and its 0/−1 levels 0.13 eV too high (12%). On SiC those of a C adatom over a second-layer C, which may not be the measured centre, were 2.01 eV too high (62%). On the hollow site, which was tried afterwards, its +1/0 level was 0.43 eV too low (13%), and its 0/−1 level 0.92 eV too high (28%). Against 46 measured levels of main-group defects in bulk crystals, placed in the middle of such stacks' channels, HSE06 gave a value for 43, and was 0.13 eV off on average (7% of the gap). That missed our marks, but beat predicting no change between like cases. Against 24 measured levels of transition metals placed likewise, HSE06 was 0.18 eV off on average (13% of the gap). That passed our check. Against 9 measured levels in insulators, which are less surely assigned, HSE06 gave a value for 7, and was 0.54 eV off on average (8% of the insulator's calculated gap), mostly too low. That missed our marks, but beat predicting no change between like cases. Against 36 measured valence offsets at insulators, HSE06 was 0.73 eV off on average (36% of their size), mostly too low. That missed our marks, but beat predicting no change between like cases. HSE06's isotropic hyperfine couplings were a median of 22% from 9 measured ones. That missed our marks, but beat predicting no change between like cases."], "members": [{"member": "at a depth of 0.7 Å (Si172, which was bonded to three C and one N)", "note": "In HSE06's charge +3, +2, +1 and 0 the passivant isn't bonded to C284, as it is in the rest. A level between the two sorts moves the passivant, which may have a barrier.", "HSE06": 2.56, "HISS": 2.99, "TASK": 2.25, "r²SCAN": 2.16}, {"member": "at a depth of 3.2 Å (Si136, which was bonded to four C)", "note": "In HSE06's charge +1 and 0 the passivant isn't bonded to C284, as it is in the rest. A level between the two sorts moves the passivant, which may have a barrier.", "HSE06": 1.98, "HISS": 2.36, "TASK": 1.65, "r²SCAN": 1.59}, {"member": "at a depth of 5.8 Å (Si107, which was bonded to four C)", "HSE06": 2.68, "HISS": 3.15, "TASK": 2.39, "r²SCAN": 2.33}], "agreement": {"margin": 0.05, "HISS against HSE06": {"on_each_member's_sign": {"agree": 3, "disagree": 0}, "on_each_pair's_order": {"agree": 3, "disagree": 0}, "mean_difference": 0.427, "mean_absolute_difference_as_percent_of_the_mean_size": 17.7, "mean_absolute_difference_in_changes_between_members_as_percent_of_their_mean_size": 12.9}, "TASK against HSE06": {"on_each_member's_sign": {"agree": 3, "disagree": 0}, "on_each_pair's_order": {"agree": 3, "disagree": 0}, "mean_difference": -0.31, "mean_absolute_difference_as_percent_of_the_mean_size": 12.9, "mean_absolute_difference_in_changes_between_members_as_percent_of_their_mean_size": 5.7}, "r²SCAN against HSE06": {"on_each_member's_sign": {"agree": 3, "disagree": 0}, "on_each_pair's_order": {"agree": 3, "disagree": 0}, "mean_difference": -0.38, "mean_absolute_difference_as_percent_of_the_mean_size": 15.8, "mean_absolute_difference_in_changes_between_members_as_percent_of_their_mean_size": 7.1}}}]}